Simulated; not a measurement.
{"formula": "Ba2Pd4AuIn3", "space_group": "P-4m2", "property": "Mössbauer parameters", "of": {"nucleus": "197Au"}, "method": {"name": "r²SCAN", "program": "dft", "known_error": "Those of linear gold(I) were 11 to 38% too small, and those of square-planar gold(III) up to 1.9 mm/s off, most of all where the measured one is near zero."}, "notes": ["Spin–orbit coupling is left out, which can move the gradients at and beside Au and In. In our tests it moved some heavy elements' by next to nothing, and Bi's in Bi₂Se₃ by over half.", "The line was fitted to shifts from −1.47 to +2.45 mm/s, so one outside that range may be further off."], "structure": {"cell": {"a": 4.776, "c": 10.642}, "sites": [["Ba", "2g", 0, 0.5, 0.2501], ["Pd", "1a", 0, 0, 0], ["Pd", "1b", 0.5, 0.5, 0], ["Pd", "2g", 0, 0.5, 0.631], ["Au", "1c", 0.5, 0.5, 0.5], ["In", "1d", 0, 0, 0.5], ["In", "2g", 0, 0.5, 0.8837]], "relaxed_in": "r²SCAN", "starting_structure": "a calculated one from the Alexandria database"}, "values": {"sites": {"Au": {"isomer_shift_mm_per_s": null, "quadrupole_splitting_mm_per_s": 0.96, "Vzz_1e21_V_per_m2": 9.1, "asymmetry": 0, "Vzz_axis": "along c"}}}, "ground_state": {"method": "r²SCAN", "program": "dft", "energy_above_hull_meV_per_atom": 84, "magnetic_order": "none"}, "notes_on_the_results": {"notes": ["The parameters are for atoms at rest. Velocities are for the γ ray of 77.3 keV. The splitting has the sign of eQVzz, for the ground level's tabulated quadrupole moment Q of +547 mb (Stone, IAEA, INDC(NDS)-0833, 2021).", "At Au the isomer shift comes out as +3.48 mm/s.", "By Löwdin's projections in the DFT code, Au's d orbitals hold 9.73 electrons, and dxy + dx²−y² − (dxz + dyz)/2 − dz² is −0.02, with z along the axis of Vzz. These counts move charge from anions to cations, so they compare only between sites with like neighbours, and to about 0.03 electron. A positive imbalance makes Vzz more positive, but uneven p orbitals, which aren't counted, often outweigh it.", "The isomer shift is against a source in Pt, from the density at the nucleus by a straight line that is fitted to the measured shifts of 12 sites. It misses those by nearly a fifth of their range, so the shift isn't given as a value."]}, "run_times": {"this_property": ["r²SCAN single point with electric field gradients (10 atoms, 1,620 k-points): 53 s on 4 vCPUs (AMD EPYC).", "r²SCAN single point with electric field gradients on a coarser k-mesh as a check (10 atoms, 768 k-points): 95 s on 4 vCPUs (Intel Xeon).", "r²SCAN single point (10 atoms, 384 k-points): 51 s on 4 vCPUs (AMD EPYC).", "Together these used 13 vCPU-minutes."]}}